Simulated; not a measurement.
{"formula": "Zn2CoTeO6", "space_group": "C2/c", "property": "electronic permittivity and Born charges", "method": {"name": "HSE06 perturbation theory, with the ions held, on the structure from r²SCAN+U (U = 2.3 eV on Co), in its magnetic order", "program": "dft", "known_error": "In our tests of HSE06 on 15 magnetic insulators, beside four in which it gave no value or didn't finish, the electronic permittivity was typically 6% from the measured one, and no crystal's mean error was much over 10%, except in two compounds of Eu, whose values were 20 and 51% too high."}, "notes": ["The indices and the reflectance, at normal incidence, hold well below the gap and above the vibrations, and the polarisability is by Clausius and Mossotti's relation. A single permittivity is a mean over directions, and the single index and the reflectance follow from the mean electronic permittivity. The principal indices are listed lowest first, and the birefringence is their spread.", "Tensors have x along a and y in the plane of a and b, and a Born tensor is that of the atom at its site's listed position, with a row for each direction of the field. An element's sites are numbered in the structure's order.", "The structure's stability wasn't tested in HSE06.", "The values leave out spin–orbit coupling.", "The remaining notes are on the crystal's structure and ground state.", "In our tests on oxides, the gap in r²SCAN with a U missed measured ones by 0.5 eV on average, and was about as often too wide as too narrow.", "r²SCAN+U can choose the wrong magnetic order, or give one to a crystal that really has none."], "caution": "Some of these results are doubtful; see the notes after them.", "values": {"electronic_permittivity": 3.76, "refractive_index": 1.94, "principal_refractive_indices": [1.879, 1.959, 1.975], "birefringence": 0.096, "reflectance_below_the_gap": 0.102, "electronic_polarisability_Å3_per_formula_unit": 13.1, "electronic_permittivity_tensor": [[3.54, 0, -0.06], [0, 3.84, 0], [-0.06, 0, 3.89]], "born_charges_e": [{"site": "Zn", "mean": 2.28, "tensor": [[2.44, 0.04, 0.09], [0.11, 2.17, 0.15], [0.03, -0.17, 2.24]]}, {"site": "Co", "mean": 2.1, "tensor": [[1.54, 0, -0.06], [0, 2.48, 0], [-0.18, 0, 2.26]]}, {"site": "Te", "mean": 5.0, "tensor": [[4.54, 0, -0.45], [0, 5.23, 0], [-0.18, 0, 5.24]]}, {"site": "O1", "mean": -1.85, "tensor": [[-1.46, 0.27, -0.3], [0.32, -1.73, 0.11], [-0.23, 0.01, -2.36]]}, {"site": "O2", "mean": -1.99, "tensor": [[-2.2, -0.26, 0.05], [-0.18, -2.06, 0.11], [0.01, 0.2, -1.71]]}, {"site": "O3", "mean": -1.99, "tensor": [[-1.82, 0.57, 0.42], [0.65, -2.24, -0.07], [0.37, -0.05, -1.92]]}]}, "structure": {"cell": {"a": 9.621, "b": 9.029, "c": 5.34, "beta": 97.7}, "sites": [["Zn", "8f", 0.1852, 0.0965, 0.301], ["Co", "4e", 0, 0.413, 0.25], ["Te", "4e", 0, 0.7626, 0.25], ["O", "8f", 0.1041, 0.251, 0.0804], ["O", "8f", 0.1093, 0.4014, 0.6266], ["O", "8f", 0.1265, 0.0939, 0.6408]], "relaxed_in": "r²SCAN+U (U = 2.3 eV on Co)", "starting_structure": "a calculated one from the Alexandria database"}, "ground_state": {"method": "r²SCAN+U", "program": "dft", "energy_above_hull_meV_per_atom": 0, "magnetic_order": "antiferromagnetic", "kind_of_order_is_decided_in_this_method": false}, "notes_on_the_results": {"notes": ["Those differ slightly, which adds to the error of any difference between the runs, and can by itself fail a check.", "The field's first k-mesh was too coarse, so HSE06's response is from a finer one.", "The remaining notes are on the crystal's structure and ground state.", "The magnetic order is undecided, since the lowest states are too close to rank with confidence."]}, "run_times": {"this_property": ["HSE06 single point (40 atoms, 12 k-points, spin-polarised): 16 min on 16 vCPUs (AMD EPYC).", "HSE06 DFPT permittivity and Born charges with their ground state (40 atoms, 12 k-points, spin-polarised): 87 min on 32 vCPUs (AMD EPYC).", "PBEsol+U single point, 3 runs (40 atoms, spin-polarised): from 9 s (24 k-points) to 24 s (90 k-points) on 16 vCPUs (AMD EPYC), summing to 50 s.", "PBEsol+U search for the lowest filling of the orbitals (40 atoms, 6 k-points, spin-polarised, light settings): 3.5 min on 4 vCPUs (AMD EPYC).", "PBEsol+U single point with band energies (40 atoms, 90 k-points, bands at 46 k-points, spin-polarised): 36 s on 16 vCPUs (AMD EPYC).", "PBEsol+U single point with band energies (40 atoms, 90 k-points, bands at 15 k-points, spin-polarised): 4 s on one H100 GPU.", "HSE06 DFPT permittivity and Born charges with their ground state (40 atoms, 54 k-points, further k-points of its own for the field's response, spin-polarised): 51 min on 32 vCPUs (AMD EPYC).", "Together these used 79 vCPU-hours and 4 s of an H100."]}}